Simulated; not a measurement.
{"material": "amorphous Ta₃₁Hf₂₈Ti₂₁Ge₂₀ oxide", "nominal_atomic_percent": {"Ge": 6.34, "Hf": 8.87, "O": 68.3, "Ta": 9.83, "Ti": 6.66}, "how_its_cells_were_made": "The learned potential PET-MAD-S 1.6 cooled 6 melts of about 102 atoms (starting temperature 3900 to 4400 K) at 86 to 97 K/ps, with its pressure corrected to DFT's, to 45% of their starting temperature, and then to 300 K in a few ps. VASP, in r²SCAN+rVV10 without spin, then relaxed each glass's atoms and volume at 0 K. Springs kept the hot anions from pairing. So fast a quench leaves more disorder than a real glass has, and the composition may really crystallise or unmix.", "cell": "Number 6 of 6. One cell's values scatter about the glass's.", "atoms_in_the_cell": {"Ge": 6, "Hf": 9, "O": 69, "Ta": 10, "Ti": 7}, "structure": {"method": "A learned potential's quench, last relaxed in r²SCAN+rVV10 by our DFT code.", "cubic_cell_side_angstrom": 10.931, "positions_angstrom": {"Ge": [[10.72, 5.24, 0.66], [10.18, 4.46, 6.04], [5.97, 3.91, 0.72], [3.96, 2.34, 1.69], [1.12, 7.37, 3.86], [7.9, 7.59, 9.11]], "Hf": [[0.67, 3.55, 3.4], [10.8, 0.78, 1.98], [6.95, 1.17, 1.66], [9.64, 7.36, 6.46], [10.51, 10.07, 8.49], [2.66, 10.62, 3.21], [1.01, 1.95, 7.28], [5.74, 8.98, 3.45], [4.57, 8.65, 9.34]], "O": [[5.28, 4.07, 10.0], [7.03, 4.71, 3.36], [8.68, 5.45, 6.34], [8.93, 0.16, 4.36], [1.5, 0.06, 8.31], [4.12, 9.43, 2.6], [5.07, 1.38, 8.17], [10.33, 1.25, 8.63], [3.19, 7.2, 9.18], [10.86, 4.18, 10.21], [8.17, 1.9, 6.14], [7.54, 7.46, 7.05], [2.7, 2.06, 0.53], [10.18, 3.24, 7.33], [8.64, 9.0, 5.64], [3.55, 10.51, 5.14], [1.92, 2.27, 9.17], [7.46, 1.87, 9.37], [6.69, 10.52, 0.45], [5.35, 6.63, 8.24], [5.45, 6.91, 2.89], [2.81, 4.74, 10.31], [5.18, 4.29, 7.62], [10.14, 9.24, 1.58], [10.5, 7.93, 4.48], [9.79, 4.07, 4.34], [1.07, 3.56, 5.57], [5.38, 2.03, 0.63], [6.1, 5.76, 5.52], [0.09, 0.64, 6.05], [0.03, 9.08, 6.73], [0.53, 10.39, 3.58], [0.06, 6.89, 0.12], [0.92, 9.47, 10.03], [1.76, 10.32, 1.32], [4.65, 3.97, 2.02], [2.83, 6.91, 6.25], [6.43, 10.9, 3.29], [5.14, 8.21, 5.23], [1.44, 1.75, 3.06], [9.39, 5.25, 1.78], [6.62, 5.52, 0.75], [0.4, 1.13, 0.14], [6.67, 8.95, 8.79], [4.0, 1.19, 2.93], [7.95, 7.79, 10.89], [9.5, 8.08, 8.45], [2.21, 8.64, 4.47], [0.22, 5.91, 6.42], [8.58, 10.76, 7.62], [2.63, 4.73, 7.6], [3.59, 10.28, 10.12], [7.46, 3.63, 7.74], [1.12, 4.37, 1.54], [2.88, 1.77, 6.53], [7.51, 2.26, 3.4], [1.58, 7.65, 2.19], [10.07, 2.63, 2.4], [3.75, 4.73, 4.73], [6.34, 10.52, 6.01], [7.33, 8.55, 2.22], [9.22, 10.03, 10.08], [7.75, 5.86, 9.01], [8.8, 0.43, 1.58], [5.18, 7.89, 0.14], [1.36, 5.65, 4.05], [5.47, 1.85, 5.38], [4.1, 9.64, 7.46], [7.56, 3.15, 1.11]], "Ta": [[10.34, 10.09, 5.09], [0.7, 8.56, 0.79], [8.31, 9.63, 0.67], [8.7, 1.92, 7.96], [3.52, 8.6, 5.94], [3.85, 5.42, 8.82], [7.21, 1.07, 4.78], [6.81, 5.48, 7.31], [4.41, 0.79, 6.48], [2.0, 0.36, 10.18]], "Ti": [[2.34, 5.13, 5.77], [5.97, 2.87, 8.7], [1.61, 3.45, 10.56], [6.41, 7.19, 1.16], [7.4, 9.46, 7.01], [8.5, 3.91, 2.73], [5.41, 5.36, 3.95]]}}, "density": {"method": "The volume that VASP's r²SCAN+rVV10 gave after the learned potential's quench.", "known_error": "It was 4% from the measured density (root mean square) in 45 oxide glasses and dense films.", "g_per_cm3": 6.73}, "thermal_conductivity": {"method": "Calculated by the harmonic theory of Allen and Feldman, in r²SCAN+rVV10 without spin, by our plane-wave PAW DFT code. That relaxed the cell's atoms again at its volume, to 0.003 eV/Å, and found its force constants by perturbation theory, at 500 eV and Γ. They were interpolated to 4×4×4 wavevectors, with the long-ranged forces of the Born charges. A mode's diffusivity sums its couplings to the others by the heat flux, and we gave that sum's delta function a Gaussian's standard deviation of 1.2 meV, which is four spacings of the lower half of the modes. The modes have Bose–Einstein statistics, and the structure is frozen at every temperature. Anharmonicity, the long free paths of sound waves, any electrons' heat and a film's interfaces are left out.", "known_error": "It usually reads low, and it failed its check on films. For about 55 bulk oxide glasses at room temperature, it gave a median 0.8 of the measured value, and 0.65 to 1.1 for eight in ten. About a quarter of those were measured as diffusivities, which we multiplied by our own heat capacities. For 19 oxide and nitride films the median was 0.8 too, but that range was 0.5 to 1.6, and it predicted the changes between one laboratory's films no better than assuming none. In–Zn and In–Ga–Zn oxides read 0.45 to 0.75, and no oxide of Hf or Zr could be checked. Other temperatures are nearly unchecked, and the cold values can be much lower still, as Si₃N₄'s was at 100 K.", "cautions": ["Some of these results are doubtful; see the notes after them."], "at_300_k_w_per_m_k": 0.687, "along_x_y_and_z_at_300_k_w_per_m_k": [0.699, 0.731, 0.63], "by_temperature_w_per_m_k": {"100 K": 0.336, "150 K": 0.46, "200 K": 0.557, "250 K": 0.631, "300 K": 0.687, "400 K": 0.76, "500 K": 0.803, "600 K": 0.829}, "notes_on_the_results": {"cautions": ["In this cell, some interpolated modes away from Γ are imaginary, and are left out."]}}, "dielectric_response": {"method": "Perturbation theory in r²SCAN+rVV10 by our DFT code, on a shifted 2×2×2 mesh, with the ions' part from the harmonic modes at Γ. One soft mode can dominate that part in a cell.", "known_error": "These weren't themselves checked against measurements. In 356 oxide cells both constants were a median 2% above those of a method in VASP, whose static constant erred by about 25% against measured oxides. That one was 1.6 to 1.8 times too high for five of nine films with much La or Zr, and only 0.4 to 0.6 of the four highest measured constants, those of Nb₂O₅, SrTa₂O₆, LaLuO₃ and a bismuth borate.", "electronic_dielectric_constant": 4.22, "static_dielectric_constant": 17.3, "mean_born_charges_e": {"Ge": 3.78, "Hf": 5.07, "O": -2.32, "Ta": 5.78, "Ti": 4.91}}, "run_times": ["r²SCAN+rVV10 relaxation, perturbation theory with a field and Allen–Feldman sums in our DFT code (101 atoms): 685 s on 16 vCPUs (AMD EPYC)."]}